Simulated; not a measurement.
{"property": "how strain changes a hop's barrier", "host": "silicon", "formula": "Si", "defect": "an interstitial Mo", "symbol": "Mo_i", "method": "Plane-wave PAW DFT in our DFT code, in a supercell of 256 sites with one k-point away from Γ, Gaussian smearing of 0.01 eV and no symmetry, at 0 K and without vibrations, dispersion or spin–orbit coupling. The starts are the lowest form and the highest saddle of the lowest path for long-range travel that a search with elastic bands had found in r²SCAN, without strain and with an older build. r²SCAN relaxed the atoms to 0.005 eV/Å without strain, and to 0.01 at each strain of the series. The saddle, to twice those forces, came from a minimum-mode search that tested its curvature and order once but not its ends, and was mostly followed by relaxations across that mode and our own Newton steps along it. HSE06 and PBEsol each moved the atoms again, without strain. Each method has its own lattice and elastic constants, and its cutoff's middle is 450 eV in r²SCAN, 390 eV in HSE06 and 390 eV in PBEsol. Each relaxed cell was searched for lower electronic states, with an open shell's net spin held. A strained one starts from the unstrained structure and magnetic order, so another form may come lower under strain. Dipoles come from the stress less the perfect supercell's, averaged over the defect's own symmetry.", "known_error": "This kind missed its check against measurements. The main methods missed five measured migration volumes, all small, by 93% of their mean size on average. Only one was in a host with a gap, germanium, where r²SCAN has the right sign but over twice the size. No saddle's anisotropy was checked. A migration volume can depend on the supercell's size, mostly in oxides and Ge. In r²SCAN a larger supercell changed 13 of 77 migration volumes by over 10% and 0.5 Å³, with a median of 19% among those. Ten of them were among the 32 in oxides, and two among the five in Ge.", "definitions": "Strain and stress are positive in tension. The conventional cell's a lies along x and its b in the plane of x and y, and tensors are listed as xx, yy, zz, yz, xz and xy. The elastic dipole is minus the formation energy's slope in the strain, with the atoms' chemical potentials fixed. The relaxation volume is that energy's slope in the pressure, where 1 Å³ is 6.24 meV/GPa. It's the crystal's change of volume at a fixed number of sites. An atom's listed neighbours are only its nearest, and may leave out bonds that are over about a tenth longer. The barrier is the saddle's energy over the lowest form's, which needn't lie beside it, and leaves out the defect's formation. The migration dipole is the saddle's less the mean over the lowest form's orientations, and a positive migration volume means that pressure raises the barrier. Under biaxial strain the crystal is a film on the named plane with a free face, and under uniaxial stress a bar along the named direction with free sides, both by linear elasticity. Slopes are for the printed orientation under each equivalent plane or direction. The series takes at each sign the one that lowers the energy most, as if the defect could turn, and does so for the form and the saddle separately, so it gives the easiest copy of this hop, which needn't be enough for long-range travel. The barrier's slopes hold only while a strain splits the lowest form's orientations by less than kT.", "notes": ["By the search, a change of spin on the way could lower the barrier.", "This charge needn't be the stable one at a given Fermi level.", "In r²SCAN the search for lower electronic states lowered the saddle by 0.31 eV, and the values are for that lower state."], "host_crystal": {"space_group": "Fd-3m", "a_b_c_Å": {"r²SCAN": [5.444, 5.444, 5.444], "HSE06": [5.439, 5.439, 5.439], "PBEsol": [5.432, 5.432, 5.432]}, "volume_per_atom_Å3": {"r²SCAN": 20.17, "HSE06": 20.11, "PBEsol": 20.04}, "bulk_modulus_GPa": {"r²SCAN": 97, "HSE06": 98, "PBEsol": 94}, "elastic_constants_in_r²SCAN_GPa": {"C11": 168, "C12": 61, "C44": 81}, "band_gap_eV": {"r²SCAN": 0.77, "HSE06": 1.14, "PBEsol": 0.47}, "gap_under_pressure_meV_per_GPa": {"r²SCAN": -17.7, "HSE06": -17.8, "PBEsol": -18.8}}, "lowest_form": {"charge": 0, "net_spin_μB": 0, "structure_in_r²SCAN": {"point_group_within_0.04_Å": "-43m", "in_words": "One Mo lies between the sites, with 4 Si at 2.44 Å and 6 Si at 2.75 Å.", "nearest_atoms_Å": ["Mo 0.00 0.00 0.00", "Si -1.41 -1.41 1.41", "Si 1.41 1.41 1.41", "Si 1.41 -1.41 -1.41", "Si -1.41 1.41 -1.41", "Si 0.00 0.00 -2.75", "Si 0.00 -2.75 0.00", "Si 2.75 0.00 0.00", "Si -2.75 0.00 0.00", "Si 0.00 2.75 0.00", "Si 0.00 0.00 2.75"]}, "Bader_charges_and_volumes_in_r²SCAN": "Mo +0.18 e and 17.1 Å³", "elastic_dipole_eV": {"r²SCAN": [1.7, 1.7, 1.7, 0.0, 0.0, 0.0], "HSE06": [1.7, 1.7, 1.7, 0.0, 0.0, 0.0], "PBEsol": [0.7, 0.7, 0.7, 0.0, 0.0, 0.0]}, "relaxation_volume_Å3": {"r²SCAN": 2.9, "HSE06": 2.8, "PBEsol": 1.2}}, "saddle": {"charge": 0, "net_spin_μB": 2, "structure_in_r²SCAN": {"point_group_within_0.04_Å": "2/m", "in_words": "One Mo lies between the sites, with 6 Si at 2.41 to 2.48 Å. The largest moments, in μB, are 1.45 on Mo.", "nearest_atoms_Å": ["Mo 0.00 0.00 0.00", "Si 2.20 0.61 0.79", "Si -2.20 -0.61 -0.79", "Si 0.61 2.20 -0.79", "Si -0.61 -2.20 0.79", "Si -0.72 0.72 -2.26", "Si 0.72 -0.72 2.26"]}, "elastic_dipole_eV": {"r²SCAN": [10.2, 10.2, 12.1, -0.8, 0.8, -2.4], "HSE06": [10.1, 10.1, 12.3, -1.1, 1.1, -2.5], "PBEsol": [9.0, 9.0, 10.4, -0.2, 0.2, -2.2]}, "relaxation_volume_Å3": {"r²SCAN": 18.0, "HSE06": 17.7, "PBEsol": 16.1}}, "hop": {"largest_moves_between_its_ends": "Mo by (-0.7, 0.7, 0.7) Å", "barrier_eV": {"r²SCAN": 2.23, "HSE06": 2.19, "PBEsol": 2.45}, "migration_dipole_eV": {"r²SCAN": [8.5, 8.5, 10.3, -0.8, 0.8, -2.4], "HSE06": [8.5, 8.5, 10.6, -1.1, 1.1, -2.5], "PBEsol": [8.2, 8.2, 9.7, -0.2, 0.2, -2.2]}, "migration_volume_Å3": {"r²SCAN": 15.1, "HSE06": 15.0, "PBEsol": 14.9}, "slopes_of_the_barrier": {"meV_per_%_of_biaxial_strain": {"(0 0 1)": {"r²SCAN": -95, "HSE06": -90, "PBEsol": -88}, "(0 1 0), (1 0 0)": {"r²SCAN": -126, "HSE06": -128, "PBEsol": -114}}, "meV_per_%_of_strain_under_uniaxial_stress": {"[1 1 0]": {"r²SCAN": -19, "HSE06": -15, "PBEsol": -17}, "[1 -1 0]": {"r²SCAN": -70, "HSE06": -69, "PBEsol": -64}, "[1 0 -1], [0 1 1]": {"r²SCAN": -50, "HSE06": -48, "PBEsol": -51}, "[1 0 1], [0 1 -1]": {"r²SCAN": -68, "HSE06": -71, "PBEsol": -55}}}, "classical_rates_with_an_assumed_prefactor_of_1e13_per_s": {"at_400_°C": {"log10_of_hops_per_s": {"r²SCAN": -3.7, "HSE06": -3.4, "PBEsol": -5.3}, "factor_at_1_GPa_of_pressure": {"r²SCAN": 0.2, "HSE06": 0.2, "PBEsol": 0.2}, "range_of_the_methods_in_decades": 2.0}, "at_1000_°C": {"log10_of_hops_per_s": {"r²SCAN": 4.2, "HSE06": 4.3, "PBEsol": 3.3}, "factor_at_1_GPa_of_pressure": {"r²SCAN": 0.42, "HSE06": 0.43, "PBEsol": 0.43}, "range_of_the_methods_in_decades": 1.0}}}, "agreement_of_the_methods": "Each of the defect's volumes and slopes has 3 methods. Of the 9 that aren't close to zero, they agree on every sign, and their range is a median 10% of the largest size. With r²SCAN in VASP at 600 eV, on the same lattice, elastic constants and k-points, the migration volume is 15.1 Å³ against 15.1, which differs by 0% of the host's volume per atom. Its dipole's components change by up to 0.0 eV and its principal values by 0.1, of at most 11.8.", "series_in_r²SCAN": {"hydrostatic_pressure": {"volume_change_%": [-1.5, 0.0, 1.5], "pressure_GPa": [1.5, 0.0, -1.4], "lowest_form": {"change_in_formation_energy_meV": [28, 0, -24], "mean_distance_from_Mo_to_its_4_nearest_Si_Å": [2.432, 2.438, 2.445]}, "saddle": {"change_in_formation_energy_meV": [166, 0, -160], "mean_distance_from_Mo_to_its_6_nearest_Si_Å": [2.428, 2.436, 2.444]}, "barrier_eV": [2.368, 2.231, 2.095]}, "biaxial_strain_on_(0 0 1)_unless_another_is_named": {"strain_%": [-2.0, -1.0, 0.0, 1.0, 2.0], "stress_GPa": [-3.91, -1.9, 0.0, 1.78, 3.46], "volume_change_per_unit_strain": 1.27, "lowest_form": {"change_in_formation_energy_meV": [51, 24, 0, -20, -37], "mean_distance_from_Mo_to_its_4_nearest_Si_Å": [2.427, 2.433, 2.438, 2.444, 2.449]}, "saddle": {"plane": ["(0 0 1)", "(0 0 1)", null, "(0 1 0)", "(0 1 0)"], "change_in_formation_energy_meV": [199, 108, 0, -156, -323], "mean_distance_from_Mo_to_its_6_nearest_Si_Å": [2.427, 2.431, 2.436, 2.444, 2.453]}, "barrier_eV": [2.379, 2.315, 2.231, 2.095, 1.945]}, "uniaxial_stress_along_[1 1 0]_unless_another_is_named": {"strain_%": [-1.0, 0.0, 1.0], "stress_GPa": [-1.76, 0.0, 1.69], "volume_change_per_unit_strain": 0.59, "lowest_form": {"change_in_formation_energy_meV": [8, 0, -12], "mean_distance_from_Mo_to_its_4_nearest_Si_Å": [2.436, 2.438, 2.441]}, "saddle": {"direction": ["[1 1 0]", null, "[1 -1 0]"], "change_in_formation_energy_meV": [29, 0, -89], "mean_distance_from_Mo_to_its_6_nearest_Si_Å": [2.432, 2.436, 2.437]}, "barrier_eV": [2.251, 2.231, 2.154]}}, "run_times": ["r²SCAN relaxation and search for lower states of the perfect supercell, in our DFT code (256 atoms): 158 s on 16 vCPUs (AMD EPYC).", "r²SCAN relaxation and search for lower states, in our DFT code (257 atoms): 335 s on 16 vCPUs (AMD EPYC).", "r²SCAN relaxations and searches for lower states under strain of the perfect supercell, in our DFT code, 5 runs (256 atoms): 170 to 340 s each on 16 vCPUs (AMD EPYC).", "r²SCAN relaxations and searches for lower states under strain, in our DFT code (257 atoms): 3,246 s on 16 vCPUs (AMD EPYC).", "r²SCAN saddle search and search for lower states, in our DFT code (257 atoms): 6,309 s on 16 vCPUs (AMD EPYC).", "r²SCAN saddle searches and searches for lower states under strain, in our DFT code (257 atoms): 4,286 s on 16 vCPUs (AMD EPYC).", "HSE06 relaxation and search for lower states of the perfect supercell, in our DFT code (256 atoms): 30 s on one H200.", "HSE06 relaxation and search for lower states, in our DFT code (257 atoms): 45 s on one H200.", "HSE06 saddle search and search for lower states, in our DFT code (257 atoms): 51 s on one H200.", "PBEsol relaxation and search for lower states of the perfect supercell, in our DFT code (256 atoms): 60 s on 16 vCPUs (AMD EPYC).", "PBEsol relaxation and search for lower states, in our DFT code (257 atoms): 117 s on 16 vCPUs (AMD EPYC).", "PBEsol saddle search and search for lower states, in our DFT code (257 atoms): 201 s on 16 vCPUs (AMD EPYC)."]}